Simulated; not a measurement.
{"formula": "LiMn2O4", "space_group": "C2/m", "property": "Bader charges", "method": {"name": "r²SCAN+U (U = 1.7 eV on Mn), with Bader's analysis of the density", "program": "our DFT code", "known_error": "In our tests on over 100 crystals, our DFT code's and VASP's mean charges of an element differed by 0.01 e in the median, and by about 0.3 e at most, in perchlorates, where our DFT code's match a calculation with all the electrons."}, "notes": ["Sites are numbered by element in the order of the structure's list, and are given only where an element's atoms differ by 0.05 e or more.", "A Bader charge is not an oxidation state: in a salt it's usually smaller, and in an alloy it also counts how the atoms share the space.", "Our own script averages the atoms' charges, and gives any maximum of the density on a bond between two like atoms of a non-metal or metalloid to those atoms.", "The remaining notes are on the crystal's structure and ground state.", "In our tests on oxides, the gap in r²SCAN with a U missed measured ones by 0.5 eV on average, and was about as often too wide as too narrow.", "r²SCAN+U can choose the wrong magnetic order, or give one to a crystal that really has none.", "With a U, an order of the d orbitals can distort a crystal far more than it really does."], "structure": {"cell": {"a": 10.359, "b": 5.682, "c": 5.727, "beta": 123.2}, "sites": [["Li", "4i", 0.3878, 0, 0.6369], ["Mn", "2a", 0, 0, 0], ["Mn", "2c", 0, 0, 0.5], ["Mn", "4e", 0.25, 0.25, 0], ["O", "4i", 0.2518, 0, 0.2223], ["O", "4i", 0.2529, 0, 0.7818], ["O", "8j", 0.0271, 0.2264, 0.7763]], "relaxed_in": "r²SCAN+U (U = 1.7 eV on Mn)", "starting_structure": "a measured one from the Crystallography Open Database"}, "values": {"mean_charges_e": {"Li": 0.9, "Mn": 1.91, "O": -1.18}, "charges_of_unlike_sites_e": {"Mn1": 1.81, "Mn2": 1.81, "Mn3": 2.0}, "mean_basin_volumes_Å3": {"Li": 3.2, "Mn": 7.3, "O": 13.2}}, "ground_state": {"method": "r²SCAN+U", "program": "our DFT code", "energy_above_hull_meV_per_atom": 3, "magnetic_order": "ferrimagnetic"}, "notes_on_the_results": {"notes": ["The remaining notes are on the crystal's structure and ground state.", "The crystal's structure is within 0.1 Å of space group Imma.", "The crystal's relaxation began in space group Fd-3m with 14 atoms in the primitive cell, and didn't keep that symmetry."]}, "run_times": {"this_property": ["Our DFT code, r²SCAN+U single point with Bader charges (14 atoms, 300 k-points, spin-polarised): 39 s on 16 vCPUs (AMD EPYC)."]}}